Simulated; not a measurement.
{"formula": "ZrCo4P2", "space_group": "P4_2/mnm", "property": "a calculation that gave no result", "of": {"calculation": "magnetocrystalline anisotropy", "settings": {"functional": "r2SCAN", "self-consistent": false}}, "method": {"name": "magnetocrystalline anisotropy, for the crystal as relaxed in r²SCAN", "program": "dft"}, "notes": ["The remaining notes are on the crystal's structure and ground state.", "r²SCAN puts the magnetic metals Cr, Fe and Co too low in energy beside many of their compounds, so one that has been made can seem unstable, most of all where that element is among its competing phases.", "r²SCAN can give a metal moments that are too large, or that the real one lacks, and can choose the wrong order."], "structure": {"cell": {"a": 6.881, "c": 3.542}, "sites": [["Zr", "2a", 0, 0, 0], ["Co", "8i", 0.1622, 0.58, 0], ["P", "4f", 0.2787, 0.2787, 0]], "relaxed_in": "r²SCAN", "starting_structure": "a calculated one from the Alexandria database"}, "ground_state": {"method": "r²SCAN", "program": "dft", "energy_above_hull_meV_per_atom": 73, "magnetic_order": "antiferromagnetic"}, "notes_on_the_results": {"notes": ["The anisotropy is not settled, since the spins' response to spin–orbit coupling comes out unstable. An unstable response may be the method's fault, or the calculated collinear order may be no minimum."]}, "run_times": {"this_calculation": ["r²SCAN single point with force-theorem magnetic anisotropy, stopped by an error, 3 runs (14 atoms, 216 k-points, spin-polarised): 25 to 55 s each on 16 vCPUs, summing to 2.2 min."]}}